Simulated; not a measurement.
{"formula": "Ca5Pd2Ag2", "space_group": "Cmce", "property": "relaxed structure and formation energy", "method": {"name": "r²SCAN", "program": "dft", "known_error": "On alloys and other crystals with few anions or none in our tests, it missed measured formation enthalpies by 0.05 eV per atom and volumes by 1.5% on average. Its competing phases and elements may have used any of our builds. Put on one zero, their energies agreed within 0.13 meV per atom in nine of ten, but about one magnetic run in fifty ended in another state."}, "notes": ["A learned potential took the relaxation's first steps, and DFT finished it. No distortion of lower symmetry was looked for, except any that an order of spins or orbitals brings, so the crystal may be unstable against one.", "The hull is built from a list of measured and predicted phases of these elements, in the same method. Most of those were relaxed by a learned potential and then loosely by DFT, which in a few left the potential's cell as it was.", "In our tests the cohesive energies of 22 transition metals missed by 0.4 eV per atom on average, and a compound carries its elements' errors in proportion.", "The states at the Fermi level are averaged over about 0.1 eV.", "A label such as Ca1 counts that element's sites, in the structure's order.", "The formation energy is relative to fcc Ca, fcc Pd (ferromagnetic in r²SCAN, unlike the real metal; the moments lower that metal by about 10 meV per Pd atom) and fcc Ag.", "Our list of phases has no other structure of this formula, so none was compared."], "structure": {"cell": {"a": 15.51, "b": 7.8, "c": 7.82}, "sites": [["Ca", "4a", 0, 0, 0], ["Ca", "16g", 0.1305, 0.1723, 0.3309], ["Pd", "8f", 0, 0.1238, 0.625], ["Ag", "8d", 0.2078, 0, 0]], "relaxed_in": "r²SCAN", "before_relaxation": {"source": "a calculated one from the Alexandria database", "space_group": "Cmce", "cell": {"a": 15.68, "b": 7.836, "c": 7.843}, "sites": [["Ca", "4a", 0, 0, 0], ["Ca", "16g", 0.1297, 0.1717, 0.3312], ["Pd", "8f", 0, 0.1253, 0.6263], ["Ag", "8d", 0.2079, 0, 0]]}}, "values": {"formation_energy_eV_per_atom": -0.435, "energy_above_hull_meV_per_atom": 46, "cohesive_energy_eV_per_atom": 3.14, "band_gap_eV": 0.0, "states_at_fermi_level_per_eV_per_atom": 0.54, "unenhanced_sommerfeld_coefficient_mJ_per_K2_per_mol_of_atoms": 1.28, "density_g_per_cm3": 4.42, "volume_Å3_per_atom": 26.28, "magnetic_order": "none", "dimensions_of_bonding": 3, "is_polar": false, "nearest_neighbours_Å": {"Pd–Pd": 2.75, "Ca–Pd": 3.04, "Ca–Ag": 3.12}, "neighbours": {"Ca1": "4 Pd at 3.09 Å, 2 Ag at 3.22 Å and 8 Ca (4 at 3.52 and 4 at 3.55 Å)", "Ca2": "3 Pd (1 at 3.04 and 2 at 3.09 Å), 3 Ag (1 at 3.12, 1 at 3.14 and 1 at 3.15 Å) and 2 Ca at 3.52 and 3.55 Å", "Pd": "1 Pd at 2.75 Å and 8 Ca (2 at 3.04 and 6 at 3.09 Å)", "Ag": "7 Ca at 3.12 to 3.22 Å"}, "lowest_mixture_of_other_formulas": [{"formula": "Ca3Pd2", "space_group": "R-3", "share_of_atoms": 0.556, "formation_energy_eV_per_atom": -0.621, "structure_is_from": "the Materials Project"}, {"formula": "CaAg", "space_group": "Cmcm", "share_of_atoms": 0.444, "formation_energy_eV_per_atom": -0.306, "structure_is_from": "the Materials Project"}], "energy_above_that_mixture_meV_per_atom": 46}, "notes_on_the_results": {"notes": ["No lower state came from starting with parallel or opposed spins."]}, "run_times": {"relaxation_and_ground_state": ["The learned potential PET-MAD, first guess at the structure, which DFT may not use (18 atoms): 12 s on 4 vCPUs (AMD EPYC).", "r²SCAN single point, 2 runs (18 atoms): 30 s (90 k-points, light settings) and 31 s (16 k-points, spin-polarised) on 4 vCPUs (Intel Xeon).", "r²SCAN single point, 9 runs (18 atoms): from 10 s to 34 s (both of those: 90 k-points, spin-polarised, light settings) on 16 vCPUs, summing to 3.6 min.", "r²SCAN relaxation (18 atoms, 90 k-points, 4 steps): 17 s on 16 vCPUs (Intel Xeon).", "r²SCAN single point with band energies (18 atoms, 90 k-points, bands at 122 k-points): 51 s on 16 vCPUs (Intel Xeon).", "Together these used 81 vCPU-minutes."]}}